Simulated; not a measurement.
{"formula": "Ag3TaSe4", "space_group": "P-43m", "property": "band gap under pressure", "method": {"name": "r²SCAN+rVV10, from cells of slightly less and more volume with the shape and atoms relaxed, at 0 K", "program": "dft", "known_error": "In our tests of r²SCAN on nine mostly stiff crystals without moments, the gap's dE/d ln V was on average 1.0 eV from the measured one and its dE/dP 7 meV per GPa, though a soft crystal's error per GPa can be many times that."}, "notes": ["The slopes leave out spin–orbit coupling, which can change them.", "The remaining notes are on the crystal's structure and ground state.", "r²SCAN+rVV10 puts Cu's and Ag's filled d levels too high, so such a compound's gap is typically 0.6 to 1.1 eV too narrow, and can close."], "caution": "Some of these results are doubtful; see the notes after them.", "values": {"gap_slope_with_pressure_meV_per_GPa": 45.4, "gap_slope_with_log_volume_eV": -1.07, "least_direct_gap_slope_with_log_volume_eV": 0.36, "hydrostatic_bulk_modulus_GPa": 23.6}, "structure": {"cell": {"a": 6.152}, "sites": [["Ag", "3c", 0, 0.5, 0.5], ["Ta", "1b", 0.5, 0.5, 0.5], ["Se", "4e", 0.2679, 0.2679, 0.2679]], "relaxed_in": "r²SCAN+rVV10", "starting_structure": "a calculated one, made by putting other elements into a structure from the Materials Project or the Crystallography Open Database and relaxing it with the learned potential PET-OMat"}, "ground_state": {"method": "r²SCAN+rVV10", "program": "dft", "energy_above_hull_meV_per_atom": 11, "band_gap_eV": 1.85, "band_gap_with_spin_orbit_eV": 1.83, "magnetic_order": "none"}, "notes_on_the_results": {"notes": ["With 2% less and more volume (steps of 0.02 in ln V), and the shape and atoms relaxed, the pressure changes by +0.50 and −0.45 GPa, which is a bulk modulus of 23.6 GPa.", "The r²SCAN+rVV10 gap changes by +19 meV when squeezed and by −24 meV when stretched, so dE/d ln V is −1.07 eV and dE/dP is 45.4 meV per GPa.", "The least direct gap changes by −7 meV when squeezed and by +7 meV when stretched, so its dE/d ln V is 0.36 eV and its dE/dP is −15.0 meV per GPa.", "A slope of under 1 eV in the volume is within the method's error, so even its sign is unsure."]}, "run_times": {"this_property": ["r²SCAN+rVV10 relaxation in a fixed cell, 3 runs (8 atoms, 256 k-points): from 10 s (2 steps) to 14 s (3 steps) on 16 vCPUs (AMD EPYC), summing to 36 s.", "r²SCAN+rVV10 single point with band energies, 3 runs (8 atoms, 54 k-points, bands at 27 k-points): 14 to 16 s each on 4 vCPUs (AMD EPYC), summing to 45 s.", "Together these used 13 vCPU-minutes."]}}